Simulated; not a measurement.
{"property": "how strain changes a hop's barrier", "host": "zinc-blende ZnTe", "formula": "ZnTe", "defect": "an interstitial C", "symbol": "C_i", "method": "Plane-wave PAW DFT, in a supercell of 256 sites with one k-point away from Γ, Gaussian smearing of 0.01 eV and no symmetry, at 0 K and without vibrations, dispersion or spin–orbit coupling. The starts are the lowest form and the highest saddle of the lowest path for long-range travel that a search with elastic bands had found in r²SCAN, without strain and with an older build. r²SCAN relaxed the atoms to 0.005 eV/Å without strain, and to 0.01 at each strain of the series. The saddle, to twice those forces, came from a minimum-mode search that tested its curvature and order once but not its ends, and was mostly followed by relaxations across that mode and our own Newton steps along it. HSE06, PBEsol and DD-r²SCAN each moved the atoms again, without strain. Each method has its own lattice and elastic constants, and its cutoff's middle is 450 eV in r²SCAN, 390 eV in HSE06, 390 eV in PBEsol and 450 eV in DD-r²SCAN. DD-r²SCAN is a dielectric-dependent global hybrid on r²SCAN, whose 12.7% of exact exchange is the inverse of r²SCAN's optical permittivity. Each relaxed cell was searched for lower electronic states. A strained one starts from the unstrained structure and magnetic order, so another form may come lower under strain. Dipoles come from the stress less the perfect supercell's, averaged over the defect's own symmetry.", "known_error": "This kind missed its check against measurements. The main methods missed five measured migration volumes, all small, by 93% of their mean size on average. Only one was in a host with a gap, germanium, where r²SCAN has the right sign but over twice the size. No saddle's anisotropy was checked. A migration volume can depend on the supercell's size, mostly in oxides and Ge. In r²SCAN a larger supercell changed 13 of 77 migration volumes by over 10% and 0.5 Å³, with a median of 19% among those. Ten of them were among the 32 in oxides, and two among the five in Ge.", "definitions": "Strain and stress are positive in tension. The conventional cell's a lies along x and its b in the plane of x and y, and tensors are listed as xx, yy, zz, yz, xz and xy. The elastic dipole is minus the formation energy's slope in the strain, with the atoms' chemical potentials fixed. The relaxation volume is that energy's slope in the pressure, where 1 Å³ is 6.24 meV/GPa. It's the crystal's change of volume at a fixed number of sites. An atom's listed neighbours are only its nearest, and may leave out bonds that are over about a tenth longer. The barrier is the saddle's energy over the lowest form's, which needn't lie beside it, and leaves out the defect's formation. The migration dipole is the saddle's less the mean over the lowest form's orientations, and a positive migration volume means that pressure raises the barrier. Under biaxial strain the crystal is a film on the named plane with a free face, and under uniaxial stress a bar along the named direction with free sides, both by linear elasticity. Slopes are for the printed orientation under each equivalent plane or direction. The series takes at each sign the one that lowers the energy most, as if the defect could turn, and does so for the form and the saddle separately, so it gives the easiest copy of this hop, which needn't be enough for long-range travel. The barrier's slopes hold only while a strain splits the lowest form's orientations by less than kT.", "notes": ["Another saddle on the path lay within 0.15 eV of this one, and could become the highest under strain.", "This charge needn't be the stable one at a given Fermi level.", "HSE06 has no value for the saddle, since an atom moved 0.37 Å from r²SCAN's structure.", "DD-r²SCAN has no value for the saddle, since its run didn't finish.", "In r²SCAN a first try at the saddle didn't finish, so its limits on the forces are 2.5 times the usual ones.", "The series has no value for the saddle at any strain, since its run didn't start in the same electronic state."], "host_crystal": {"space_group": "F-43m", "a_b_c_Å": {"r²SCAN": [6.114, 6.114, 6.114], "HSE06": [6.146, 6.146, 6.146], "PBEsol": [6.066, 6.066, 6.066], "DD-r²SCAN": [6.111, 6.111, 6.111]}, "volume_per_atom_Å3": {"r²SCAN": 28.57, "HSE06": 29.02, "PBEsol": 27.9, "DD-r²SCAN": 28.53}, "bulk_modulus_GPa": {"r²SCAN": 50, "HSE06": 48, "PBEsol": 50, "DD-r²SCAN": 51}, "elastic_constants_in_r²SCAN_GPa": {"C11": 72, "C12": 39, "C44": 34}, "band_gap_eV": {"r²SCAN": 1.8, "HSE06": 2.16, "PBEsol": 1.24, "DD-r²SCAN": 2.5}, "gap_under_pressure_meV_per_GPa": {"r²SCAN": 101.0, "HSE06": 109.3, "PBEsol": 94.1, "DD-r²SCAN": 105.4}}, "lowest_form": {"charge": 0, "net_spin_μB": 0, "structure_in_r²SCAN": {"point_group_within_0.04_Å": "m", "in_words": "One C lies between the sites, with 2 Zn at 1.96 to 2.05 Å and 2 Te at 2.22 Å. One Zn lies between the sites, with 1 C at 2.05 Å and 3 Te at 2.69 to 2.71 Å. One Zn has 1 C at 1.96 Å and 2 Te at 2.53 to 2.58 Å, and lies 0.87 Å from a site of Zn, which in the perfect crystal has 4 neighbours at a mean 2.65 Å. A site of Zn, which in the perfect crystal has 4 neighbours at a mean 2.65 Å, is empty, with 1 Te at 2.47 Å and 3 Te at 2.63 to 2.73 Å from its middle. The host's other largest moves are Te by 0.50 Å, Te by 0.36 Å and Te by 0.36 Å.", "nearest_atoms_Å": ["Zn -0.52 0.57 -0.57", "Zn 1.08 -1.35 1.35", "C -0.77 -0.87 0.87", "Te -1.59 0.02 2.73", "Te -1.59 -2.73 -0.02", "Te 1.66 3.07 -3.07", "Te 1.94 -3.03 3.03", "Te 2.17 0.30 -0.30", "Te -1.35 0.08 -3.08", "Te -1.35 3.08 -0.08"]}, "Bader_charges_and_volumes_in_r²SCAN": "C -1.06 e and 14.2 Å³; Zn +0.73 e and 15.2 Å³; Zn +0.67 e and 17.9 Å³; the perfect host's Te -0.61 e and 40.1 Å³; the perfect host's Zn +0.61 e and 17.0 Å³", "elastic_dipole_eV": {"r²SCAN": [9.4, -0.5, -0.5, -3.1, -0.7, 0.7], "HSE06": [9.2, -0.9, -0.9, -3.0, -0.6, 0.6], "PBEsol": [8.0, -1.2, -1.2, -2.8, -0.4, 0.4], "DD-r²SCAN": [9.6, -0.6, -0.6, -3.2, -0.7, 0.7]}, "relaxation_volume_Å3": {"r²SCAN": 9.1, "HSE06": 8.4, "PBEsol": 6.0, "DD-r²SCAN": 8.7}}, "saddle": {"charge": 0, "net_spin_μB": 0, "structure_in_r²SCAN": {"point_group_within_0.04_Å": "m", "in_words": "One C has 3 Zn at 2.01 to 2.16 Å and 1 Te at 2.04 Å, and lies 0.85 Å from a site of Te, which in the perfect crystal has 4 neighbours at a mean 2.65 Å. One Te lies between the sites, with 1 C at 2.04 Å, 1 Zn at 2.64 Å and 2 Zn at 2.83 Å. The host's other largest moves are Zn by 0.89 Å, Zn by 0.48 Å, Zn by 0.48 Å and Zn by 0.41 Å.", "nearest_atoms_Å": ["Te -0.71 -0.19 0.71", "C 0.71 0.19 -0.71", "Zn 1.63 -1.34 -1.63", "Zn -0.87 1.25 -1.72", "Zn 1.72 1.25 0.87", "Zn -1.85 -2.28 1.85"]}, "Bader_charges_and_volumes_in_r²SCAN": "C -1.15 e and 16.5 Å³; Te +0.24 e and 32.7 Å³", "elastic_dipole_eV": {"r²SCAN": [1.3, 1.3, 1.3, -4.4, -5.9, 4.4], "PBEsol": [0.5, 0.5, 0.5, -4.1, -5.5, 4.1]}, "relaxation_volume_Å3": {"r²SCAN": 4.2, "PBEsol": 1.7}}, "hop": {"largest_moves_between_its_ends": "Te by (0.5, -0.9, 1.1) Å, Zn by (0.9, -0.5, 0.5) Å and Zn by (-0.9, 0.2, -0.2) Å", "barrier_eV": {"r²SCAN": 0.81, "PBEsol": 0.8}, "migration_dipole_eV": {"r²SCAN": [-1.5, -1.5, -1.5, -4.4, -5.9, 4.4], "PBEsol": [-1.3, -1.4, -1.3, -4.1, -5.5, 4.1]}, "migration_volume_Å3": {"r²SCAN": -4.9, "PBEsol": -4.3}, "slopes_of_the_barrier": {"meV_per_%_of_biaxial_strain": {"(0 0 1), (0 1 0), (1 0 0)": {"r²SCAN": 14, "PBEsol": 12}}, "meV_per_%_of_strain_under_uniaxial_stress": {"[1 1 0], [0 1 -1]": {"r²SCAN": -38, "PBEsol": -36}, "[1 -1 0], [0 1 1]": {"r²SCAN": 52, "PBEsol": 48}, "[1 0 -1]": {"r²SCAN": -53, "PBEsol": -50}, "[1 0 1]": {"r²SCAN": 66, "PBEsol": 61}}}, "classical_rates_with_an_assumed_prefactor_of_1e13_per_s": {"at_400_°C": {"log10_of_hops_per_s": {"r²SCAN": 6.9, "PBEsol": 7.0}, "factor_at_1_GPa_of_pressure": {"r²SCAN": 1.7, "PBEsol": 1.6}, "range_of_the_methods_in_decades": 0.1}}}, "agreement_of_the_methods": "Each of the defect's volumes and slopes has 2 to 4 methods. Of the 8 that aren't close to zero, they agree on every sign, and their range is a median 9% of the largest size.", "series_in_r²SCAN": {"hydrostatic_pressure": {"volume_change_%": [-1.5, 0.0, 1.5], "pressure_GPa": [0.77, 0.0, -0.72], "lowest_form": {"change_in_formation_energy_meV": [40, 0, -44], "mean_distance_from_C_to_its_2_nearest_Zn_Å": [2.005, 2.008, 2.011]}, "saddle": {"change_in_formation_energy_meV": [null, 0, null], "mean_distance_from_C_to_its_3_nearest_Zn_Å": [null, 2.107, null]}, "barrier_eV": [null, 0.808, null]}, "biaxial_strain_on_(0 0 1)_unless_another_is_named": {"strain_%": [-2.0, -1.0, 0.0, 1.0, 2.0], "stress_GPa": [-1.47, -0.71, 0.0, 0.66, 1.27], "volume_change_per_unit_strain": 0.91, "lowest_form": {"plane": ["(1 0 0)", "(1 0 0)", null, "(0 0 1)", "(0 0 1)"], "change_in_formation_energy_meV": [-234, -114, 0, -95, -192], "mean_distance_from_C_to_its_2_nearest_Zn_Å": [2.003, 2.005, 2.008, 2.01, 2.012]}, "saddle": {"change_in_formation_energy_meV": [null, null, 0, null, null], "mean_distance_from_C_to_its_3_nearest_Zn_Å": [null, null, 2.107, null, null]}, "barrier_eV": [null, null, 0.808, null, null]}, "uniaxial_stress_along_[1 1 0]_unless_another_is_named": {"strain_%": [-1.0, 0.0, 1.0], "stress_GPa": [-0.69, 0.0, 0.66], "volume_change_per_unit_strain": 0.45, "lowest_form": {"direction": ["[0 1 1]", null, "[1 1 0]"], "change_in_formation_energy_meV": [-88, 0, -56], "mean_distance_from_C_to_its_2_nearest_Zn_Å": [2.008, 2.008, 2.009]}, "saddle": {"change_in_formation_energy_meV": [null, 0, null], "mean_distance_from_C_to_its_3_nearest_Zn_Å": [null, 2.107, null]}, "barrier_eV": [null, 0.808, null]}}, "run_times": ["r²SCAN relaxation and search for lower states of the perfect supercell, in the DFT code (256 atoms): 494 s on 32 vCPUs (AMD EPYC).", "r²SCAN relaxation and search for lower states, in the DFT code (257 atoms): 803 s on 32 vCPUs (AMD EPYC 9755).", "r²SCAN relaxations and searches for lower states under strain of the perfect supercell, in the DFT code, 8 runs (256 atoms): 1,006 to 2,238 s each on 32 vCPUs (AMD EPYC 9755, Intel Xeon 6975P-C).", "r²SCAN relaxations and searches for lower states under strain, in the DFT code (257 atoms): 4,639 s on 32 vCPUs (Intel Xeon 6975P-C).", "r²SCAN saddle search and search for lower states, in the DFT code, 2 runs (257 atoms): 15,658 to 25,784 s each on 32 vCPUs (Intel Xeon 6975P-C).", "r²SCAN saddle searches and searches for lower states under strain, in the DFT code (257 atoms): 10,731 s on 32 vCPUs (Intel Xeon 6975P-C).", "HSE06 relaxation and search for lower states of the perfect supercell, in the DFT code (256 atoms): 110 s on one H100.", "HSE06 relaxation and search for lower states, in the DFT code (257 atoms): 137 s on one H100.", "HSE06 saddle search and search for lower states, in the DFT code (257 atoms): 1,154 s on one H100.", "PBEsol relaxation and search for lower states of the perfect supercell, in the DFT code (256 atoms): 418 s on 32 vCPUs (AMD EPYC 9755).", "PBEsol relaxation and search for lower states, in the DFT code (257 atoms): 491 s on 32 vCPUs (AMD EPYC 9755).", "PBEsol saddle search and search for lower states, in the DFT code (257 atoms): 1,796 s on 32 vCPUs (Intel Xeon 6975P-C).", "DD-r²SCAN relaxation and search for lower states of the perfect supercell, in the DFT code (256 atoms): 155 s on one H100.", "DD-r²SCAN relaxation and search for lower states, in the DFT code (257 atoms): 165 s on one H100.", "DD-r²SCAN saddle search and search for lower states, in the DFT code, 2 runs (257 atoms): 1,289 to 1,349 s each on one H100."]}